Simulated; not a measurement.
{"formula": "CaNi", "space_group": "P6_3/mmc", "property": "one free layer's structure and bands, and the energy to peel it off the crystal", "method": {"name": "r²SCAN+rVV10", "program": "dft", "known_error": "Layers with moments or a Hubbard U are all but untested against measurement, and in our tests of r²SCAN+rVV10 on others its exfoliation energies lay within the wide scatter of measurements for three crystals and 35% under the one measurement for a fourth, and of gapless layers only graphene has been compared, whose work function it put 0.3 eV too low."}, "notes": ["Energies are for each Å² that the layer has in the crystal.", "The layer's values leave out spin–orbit coupling.", "The free layer keeps the order of spins that it has within the crystal, and no other was tried.", "r²SCAN can give a metal moments that the real one lacks, so the layer's may be false, and so may the bands that it has with them.", "The layer was relaxed with about 14 Å of vacuum between its images, keeping its symmetry, and wasn't tested for distortions or unstable vibrations. Its cell is converged to about 0.3% by its stress, with any steps made between relaxations in fixed cells.", "The space group and the ground state are the bulk crystal's, as are the sizes of the errors in the later notes, though their warnings about the method hold for the layer too."], "caution": "Some of these results are doubtful; see the notes after them.", "structure": {"free_layer": {"layer_group_in_its_standard_setting": "p6/mmm", "cell": {"a": 3.987, "b": 3.987, "gamma": 120.0}, "columns": ["element", "x", "y", "height_Å", "moment_within_its_sphere_μB"], "atoms": [["Ca", 0.0, 0.0, -1.794, -0.01], ["Ca", 0.0, 0.0, 1.794, -0.01], ["Ni", 0.3333, 0.6667, 0.0, 0.34], ["Ni", 0.6667, 0.3333, 0.0, 0.34]], "relaxed_in": "r²SCAN+rVV10"}, "bulk_crystal": {"cell": {"a": 3.918, "c": 14.636}, "sites": [["Ca", "4f", "1/3", "2/3", 0.6209], ["Ni", "2b", 0, 0, 0.25], ["Ni", "2c", "1/3", "2/3", 0.25]], "relaxed_in": "r²SCAN+rVV10", "starting_structure": "a calculated one from the Alexandria database"}}, "values": {"exfoliation_energy_meV_per_Å2": 55.8, "exfoliation_energy_meV_per_atom": 185, "layer_band_gap_eV": 0.0, "layer_states_at_fermi_level_per_eV_per_atom": 0.66, "layer_work_function_eV": 3.02, "layer_magnetic_order": "ferromagnetic", "layer_net_moment_μB_per_formula_unit": 0.36, "layer_thickness_between_outermost_nuclei_Å": 3.59, "layer_strain_when_freed_percent": 1.8, "layer_spacing_in_the_crystal_Å": 7.32, "shortest_contact_between_layers_Å": 4.2}, "ground_state": {"method": "r²SCAN+rVV10", "program": "dft", "energy_above_hull_meV_per_atom": 7, "magnetic_order": "ferromagnetic", "kind_of_order_is_decided_in_this_method": false}, "notes_on_the_results": {"notes": ["Those differ slightly, which adds to the error of any difference between the runs, and can by itself fail a check.", "The shortest contact between the crystal's layers is Ca–Ca, which may be partly a chemical bond, unlike those in the van der Waals crystals of our tests.", "The remaining notes are on the crystal's structure and ground state.", "The magnetic order is undecided, since the lowest states are too close to rank with confidence. DFT often gives a metal weak moments that the real one lacks, so this one's may not be real."]}, "run_times": {"this_property": ["r²SCAN+rVV10 single point, 2 runs (8 atoms, 980 k-points, spin-polarised): 15 to 77 s each on 16 vCPUs (AMD EPYC).", "r²SCAN+rVV10 single point, 2 runs (4 atoms, 196 k-points, spin-polarised, cell with vacuum): 40 to 90 s each on 4 vCPUs (AMD EPYC).", "r²SCAN+rVV10 relaxation in a fixed cell, 3 runs (4 atoms, 196 k-points, spin-polarised, cell with vacuum): from 35 s to 45 s (both of those: 4 steps) on 16 vCPUs (AMD EPYC), summing to 2.0 min.", "r²SCAN+rVV10 single point with band energies (4 atoms, 196 k-points, bands at 114 k-points, spin-polarised, cell with vacuum): 37 s on 16 vCPUs (AMD EPYC).", "Together these used 75 vCPU-minutes."]}}